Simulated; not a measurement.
{"formula": "Ni3Pt12Al", "space_group": "P4/mmm", "property": "Bader charges", "method": {"name": "r²SCAN, with Bader's analysis of the density", "program": "our DFT code", "known_error": "In our tests on over 100 crystals, our DFT code's and VASP's mean charges of an element differed by 0.01 e in the median, and by about 0.3 e at most, in perchlorates, where our DFT code's match a calculation with all the electrons."}, "notes": ["Sites are numbered by element in the order of the structure's list, and are given only where an element's atoms differ by 0.05 e or more.", "A Bader charge is not an oxidation state: in a salt it's usually smaller, and in an alloy it also counts how the atoms share the space.", "Our own script averages the atoms' charges, and gives any maximum of the density on a bond between two like atoms of a non-metal or metalloid to those atoms.", "Electrons between the atoms, as in an electride, count as an atom's unless the density has a maximum there.", "The values leave out spin–orbit coupling.", "The remaining notes are on the crystal's structure and ground state.", "r²SCAN can give a metal moments that are too large, or that the real one lacks, and can choose the wrong order."], "values": {"mean_charges_e": {"Ni": 0.55, "Pt": -0.32, "Al": 2.22}, "charges_of_unlike_sites_e": {"Pt1": -0.18, "Pt2": -0.71, "Pt3": -0.2, "Pt4": -0.19, "Pt5": -0.46}, "mean_basin_volumes_Å3": {"Ni": 9.9, "Pt": 16.3, "Al": 4.9}}, "structure": {"cell": {"a": 3.864, "c": 15.425}, "sites": [["Ni", "1a", 0, 0, 0], ["Ni", "2g", 0, 0, 0.2475], ["Pt", "1c", 0.5, 0.5, 0], ["Pt", "1d", 0.5, 0.5, 0.5], ["Pt", "2h", 0.5, 0.5, 0.2491], ["Pt", "4i", 0, 0.5, 0.1242], ["Pt", "4i", 0, 0.5, 0.3739], ["Al", "1b", 0, 0, 0.5]], "relaxed_in": "r²SCAN", "starting_structure": "a calculated one from the Alexandria database"}, "ground_state": {"method": "r²SCAN", "program": "our DFT code", "energy_above_hull_meV_per_atom": 22, "magnetic_order": "antiferromagnetic"}, "run_times": {"this_property": ["Our DFT code, r²SCAN single point with Bader charges (32 atoms, 576 k-points, spin-polarised): 3.7 min on 16 vCPUs (Intel Xeon)."]}}